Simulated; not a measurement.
{"formula": "ScPd3Ga", "space_group": "Cmcm", "property": "electric field gradients and quadrupole couplings", "method": {"name": "r²SCAN", "program": "our DFT code", "known_error": "In our tests on 74 crystals, 83 quadrupole couplings of various elements lay typically 10% from the measured ones, and within 25% four times in five, though small ones can be far off."}, "notes": ["The gradients are for atoms at rest. Vzz is the tensor's principal value of largest size. A coupling is the size of eQVzz/h, for the isotope's tabulated quadrupole moment Q (Stone, IAEA, INDC(NDS)-0833, 2021). A site's number counts its element's sites in the structure's order."], "caution": "Some of these results are doubtful; see the notes after them.", "values": {"sites": {"Sc": {"Vzz_1e21_V_per_m2": 0.99, "asymmetry": 0.3, "isotope": "45Sc", "quadrupole_coupling_size_MHz": 5.28, "highest_NQR_line_MHz": 1.12}, "Pd1": {"Vzz_1e21_V_per_m2": 5.48, "asymmetry": 0.52, "isotope": "105Pd", "quadrupole_coupling_size_MHz": 87.4, "highest_NQR_line_MHz": 25.0}, "Pd2": {"Vzz_1e21_V_per_m2": -4.93, "asymmetry": 0.1, "isotope": "105Pd", "quadrupole_coupling_size_MHz": 78.6, "highest_NQR_line_MHz": 23.5}, "Pd3": {"Vzz_1e21_V_per_m2": 5.53, "asymmetry": 0.26, "isotope": "105Pd", "quadrupole_coupling_size_MHz": 88.2, "highest_NQR_line_MHz": 26.1}, "Ga": {"Vzz_1e21_V_per_m2": 2.05, "asymmetry": 0.32, "Vzz_axis": "along b", "isotope": "69Ga", "quadrupole_coupling_size_MHz": 8.46, "highest_NQR_line_MHz": 4.3}}}, "structure": {"cell": {"a": 4.555, "b": 15.199, "c": 4.531}, "sites": [["Sc", "4c", 0, 0.1486, 0.25], ["Pd", "4c", 0, 0.5556, 0.25], ["Pd", "4c", 0, 0.7482, 0.25], ["Pd", "4c", 0, 0.9422, 0.25], ["Ga", "4c", 0, 0.359, 0.25]], "relaxed_in": "r²SCAN", "starting_structure": "a calculated one from the Alexandria database"}, "ground_state": {"method": "r²SCAN", "program": "our DFT code", "energy_above_hull_meV_per_atom": 53, "magnetic_order": "none"}, "notes_on_the_results": {"notes": ["By Löwdin's projections, Ga's p orbital along the axis of Vzz holds 0.82 electrons, and the two across it 0.85 each on average. These counts move charge from anions to cations, so they compare only between sites with like neighbours, and to about 0.03 electron. In our tests an imbalance of under 0.2 electron followed the gradient poorly.", "The gradient at Pd1, Pd2 and Pd3 is what is left of large parts that cancel. In our repeats of gradients over 0.3 × 10²¹ V/m² that passed our other checks, our DFT code's and VASP's sizes differed by over a quarter at 3 of 36 sites of Pd and 12 of 55 of Pt.", "At Sc, Pd1, Pd2 and Pd3, a coarser mesh of k-points may change the gradient by up to a quarter, or by 0.04 × 10²¹ V/m² where it is small."]}, "run_times": {"this_property": ["Our DFT code, r²SCAN single point with electric field gradients, 2 runs (10 atoms): 15 s (1,200 k-points) and 27 s (2,496 k-points) on 16 vCPUs (AMD EPYC).", "Our DFT code, r²SCAN single point (10 atoms, 576 k-points): 37 s on 4 vCPUs (AMD EPYC).", "Together these used 14 vCPU-minutes."]}}